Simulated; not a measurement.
{"formula": "Tl2CoMnCl6", "space_group": "P-1", "property": "orbital make-up of the electronic states", "method": {"name": "r²SCAN+U (U = 2.3 eV on Co and 1.7 eV on Mn), with Löwdin's projections of the states", "program": "our DFT code", "known_error": "In our tests on eleven compounds of Cr to Ni, VASP's U, which acts on other orbitals than our DFT code's, gave the d states 1 to 9 points more of the valence edge, in one made the lowest empty state another band's, and moved the d states' centre up by up to 0.4 eV and the anion's p down by up to 0.6 in the five where those were compared, while another choice of orbitals often changes a share by 10 to 60% of itself."}, "notes": ["Our DFT code projects the states on free atoms' orbitals, made orthogonal by Löwdin's method, and our own script averages over energy, so counts and shares are approximate.", "A shell's centre is the mean energy of the middle 80% of its filled states, over all its element's atoms, and its marks are the means around their 10% and 90% points. Its count includes its share of the bonds, so a formally empty shell has one too.", "Energies are from the valence-band top, and states are counted down to −12 eV, or −17 for Tl 6s, Tl 6p and Cl 3p. A shell may have gaps between its marks, so its centre is a mean and needn't be a level. Weight in a distant band can pull a mark far out, and the centre too.", "The U lowers the filled states of the shell that it acts on and raises the empty ones, so these figures depend on its size.", "The shares of the highest filled and the lowest empty state are means over any states that are degenerate with them. Those within 0.3 eV can differ, since a flatter band nearby can outweigh that state.", "The rest of the states lies in shells that aren't named, such as most elements' outer s, or in no orbital, as between the atoms. Most metals' empty p shells aren't projected on, so their neighbours' counts and shares take in part of that weight.", "These states are calculated without spin–orbit coupling, which would split Tl 6p.", "The remaining notes are on the crystal's structure and ground state.", "In our tests on five chlorides and bromides, the gap in r²SCAN with a U was up to 1.5 eV too narrow.", "r²SCAN+U can choose the wrong magnetic order, or give one to a crystal that really has none."], "caution": "The crystal's structure or ground state is in some doubt; see the notes after the results.", "values": {"filled_shells": {"Tl 6s": {"electrons_per_atom": 2.0, "centre_eV": -2.72, "lower_mark_eV": -4.2, "upper_mark_eV": -0.4}, "Tl 6p": {"electrons_per_atom": 0.7, "centre_eV": null, "lower_mark_eV": null, "upper_mark_eV": -1.0}, "Co 3d": {"electrons_per_atom": 7.2, "centre_eV": -3.03, "lower_mark_eV": -4.8, "upper_mark_eV": -0.6}, "Mn 3d": {"electrons_per_atom": 5.2, "centre_eV": -2.53, "lower_mark_eV": -3.9, "upper_mark_eV": -0.5}, "Cl 3p": {"electrons_per_atom": 5.6, "centre_eV": -1.81, "lower_mark_eV": -4.0, "upper_mark_eV": -0.5}}, "shares_within_0.3_eV_of_the_valence_band_top_percent": {"Cl 3p": 61, "Mn 3d": 16, "Co 3d": 11, "Tl 6s": 10, "Tl 6p": 1, "the rest": 1}, "shares_within_0.3_eV_of_the_conduction_band_bottom_percent": {"Co 3d": 93, "Cl 3p": 3, "Tl 6p": 1, "the rest": 3}, "shares_of_the_highest_filled_state_percent": {"Cl 3p": 55, "Co 3d": 19, "Mn 3d": 17, "Tl 6s": 7, "the rest": 1}, "shares_of_the_lowest_empty_state_percent": {"Co 3d": 95, "Cl 3p": 2, "Tl 6p": 1, "the rest": 2}, "other_spins_edge_below_the_valence_band_top_eV": 0.2, "other_spins_edge_above_the_conduction_band_bottom_eV": 1.38, "top_and_bottom_have_opposite_spins": false}, "structure": {"cell": {"a": 6.964, "b": 6.993, "c": 7.003, "alpha": 119.92, "beta": 119.38, "gamma": 90.03}, "sites": [["Tl", "2i", 0.2499, 0.7481, 0.5], ["Co", "1a", 0, 0, 0], ["Mn", "1e", 0.5, 0.5, 0], ["Cl", "2i", 0.2103, 0.269, 0.9865], ["Cl", "2i", 0.2479, 0.2617, 0.4933], ["Cl", "2i", 0.2822, 0.7891, 0.0149]], "relaxed_in": "r²SCAN+U (U = 2.3 eV on Co and 1.7 eV on Mn)", "starting_structure": "a calculated one from the Alexandria database"}, "ground_state": {"method": "r²SCAN+U", "program": "our DFT code", "energy_above_hull_meV_per_atom": 16, "magnetic_order": "ferrimagnetic"}, "notes_on_the_results": {"notes": ["Part of Tl 6p lies far down, among the s bands, which pull its lower mark down to −14.4 eV, and can pull its centre too, which comes out at −4.76 eV, so neither is given as a value.", "The remaining notes are on the crystal's structure and ground state.", "The electrons with a U may settle in several states, and this is the lowest that a search found in this cell."]}, "run_times": {"this_property": ["Our DFT code, r²SCAN+U single point with density of states (10 atoms, 5×5×5 k-mesh, 1,100-point k-mesh for the density of states, spin-polarised): 93 s on 16 vCPUs (Intel Xeon)."]}}